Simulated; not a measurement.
{"formula": "LiTl2YbCl6", "space_group": "P2_1/c", "property": "relaxed structure and formation energy", "method": {"name": "r²SCAN+rVV10", "program": "our DFT code", "known_error": "On compounds with a large volume per atom in our tests, it missed measured formation enthalpies by 0.06 eV per atom and volumes by 1.7% on average. Its competing phases and elements may have used any of our builds. Put on one zero, their energies agreed within 0.13 meV per atom in nine of ten, but about one magnetic run in fifty ended in another state."}, "notes": ["The values with spin–orbit coupling rest on a further run, with no atom moved and the spins started along c. All the others leave it out. In our tests on six compounds, our DFT code and VASP differed by 0.01 eV per atom on average in the coupling's effect on the formation energy.", "The hull is built from a list of measured and predicted phases of these elements, in the same method. Most of those were relaxed by a learned potential and then loosely by DFT, which in a few left the potential's cell as it was.", "Without spin–orbit coupling, which lowers free atoms of Tl, Pb, Bi and Po, the cohesive energy is too high.", "A label such as Cl1 counts that element's sites, in the structure's order.", "The formation energy is relative to bcc Li, hcp Tl, fcc Yb and Cl₂ molecules.", "r²SCAN binds trivalent Yb too weakly, by about 0.6 eV for each Yb atom beyond its usual error, and divalent YbCl₂ by 0.4, in our tests against measurement. It also puts Yb's filled 4f levels too high, which narrows the gap of a compound of divalent Yb or closes it.", "Beside the open 4f shell of trivalent Ce, Eu or Yb, the gap in r²SCAN+rVV10 usually opens at the 4f levels, and was 4 to 8 times too narrow in our tests on five oxides.", "r²SCAN+rVV10 can choose the wrong magnetic order, or give one to a crystal that really has none."], "caution": "Some of these results are doubtful; see the notes after them.", "structure": {"cell": {"a": 7.04, "b": 7.174, "c": 12.297, "beta": 124.34}, "sites": [["Li", "2a", 0, 0, 0], ["Tl", "4e", 0.2388, 0.0438, 0.7487], ["Yb", "2d", 0.5, 0, 0.5], ["Cl", "4e", 0.1775, 0.2123, 0.4709], ["Cl", "4e", 0.2625, 0.7071, 0.4722], ["Cl", "4e", 0.3033, 0.0039, 0.2479]], "relaxed_in": "r²SCAN+rVV10", "before_relaxation": {"source": "a guess, made by putting other elements into another crystal's structure, and relaxing or resizing it with learned potentials", "space_group": "P-1", "cell": {"a": 7.209, "b": 7.209, "c": 10.053, "alpha": 89.97, "beta": 89.94, "gamma": 88.08}, "sites": [["Li", "1a", 0, 0, 0], ["Li", "1h", 0.5, 0.5, 0.5], ["Tl", "2i", 0.0057, 0.5068, 0.2612], ["Tl", "2i", 0.4922, 0.9928, 0.7553], ["Yb", "1b", 0, 0, 0.5], ["Yb", "1e", 0.5, 0.5, 0], ["Cl", "2i", 0.0459, 0.9542, 0.2464], ["Cl", "2i", 0.2214, 0.7278, 0.9528], ["Cl", "2i", 0.248, 0.252, 0.4987], ["Cl", "2i", 0.2544, 0.7468, 0.5454], ["Cl", "2i", 0.2767, 0.2238, 0.002], ["Cl", "2i", 0.4534, 0.5471, 0.2533]]}}, "values": {"formation_energy_eV_per_atom": -1.911, "energy_above_hull_meV_per_atom": 0, "cohesive_energy_eV_per_atom": 3.55, "band_gap_eV": 0.22, "gap_is_direct": false, "least_direct_gap_eV": 0.26, "density_g_per_cm3": 5.19, "volume_Å3_per_atom": 25.64, "magnetic_order": "ferromagnetic", "kind_of_order_is_decided_in_this_method": false, "net_moment_μB_per_formula_unit": 1.0, "formation_energy_with_spin_orbit_eV_per_atom": -1.882, "band_gap_with_spin_orbit_eV": 0.23, "dimensions_of_bonding": 3, "is_polar": false, "nearest_neighbours_Å": {"Li–Cl": 2.54, "Yb–Cl": 2.58, "Tl–Cl": 3.21}, "neighbours": {"Li": "6 Cl (4 at 2.54 and 2 at 2.55 Å) [LiCl₆ octahedron]", "Tl": "8 Cl at 3.21 to 3.49 Å [2 more Cl at 3.85 to 3.96 Å]", "Yb": "6 Cl (2 at 2.58 and 4 at 2.59 Å) [YbCl₆ octahedron]", "Cl1": "1 Li at 2.54 Å, 1 Yb at 2.59 Å and 3 Tl (1 at 3.21, 1 at 3.41 and 1 at 3.47 Å)", "Cl2": "1 Li at 2.54 Å, 1 Yb at 2.58 Å and 3 Tl (1 at 3.21, 1 at 3.45 and 1 at 3.49 Å)", "Cl3": "1 Li at 2.55 Å, 1 Yb at 2.59 Å and 2 Tl at 3.22 and 3.28 Å"}, "lowest_mixture_of_other_formulas": [{"formula": "Tl3YbCl6", "space_group": "P2_1/c", "share_of_atoms": 0.5, "formation_energy_eV_per_atom": -1.714, "structure_is_by_analogy": true}, {"formula": "LiYb2Cl6", "space_group": "C2/m", "share_of_atoms": 0.225, "formation_energy_eV_per_atom": -2.528, "structure_is_from": "our own calculations"}, {"formula": "LiCl", "space_group": "Fm-3m", "share_of_atoms": 0.15, "formation_energy_eV_per_atom": -2.126, "structure_is_from": "the Materials Project"}, {"formula": "Tl2Cl3", "space_group": "Pnma", "share_of_atoms": 0.125, "formation_energy_eV_per_atom": -1.147, "structure_is_from": "the Materials Project"}], "energy_above_that_mixture_meV_per_atom": -23}, "notes_on_the_results": {"notes": ["DFT reaches this structure both by itself and after a learned potential has taken the relaxation's first steps. No distortion of lower symmetry was looked for, except any that an order of spins or orbitals brings, so the crystal may be unstable against one.", "Another state ties with parallel spins, which are shown by convention.", "The crystal's relaxation began in space group P-1 with 20 atoms in the primitive cell, and ended within 0.03 Å of the higher symmetry of space group P2_1/c.", "Through its 6 Cl, Li shares faces with 2 Tl, edges with 4 Tl, and corners with 2 Tl and 6 Yb. Through its 8 Cl, Tl shares faces with 1 Li and 1 Yb, edges with 2 Li, 4 Tl and 2 Yb, and corners with 1 Li, 6 Tl and 1 Yb. Through its 6 Cl, Yb shares faces with 2 Tl, edges with 4 Tl, and corners with 6 Li and 2 Tl.", "Another structure of this formula, one built by analogy with a form of LiTl₂YCl₆, in space group C2/c, lies 2 meV per atom above the crystal, which counts as a tie, and has nearly the same volume.", "The magnetic order is undecided, since the lowest states are too close to rank with confidence. The spins lie 7.0 Å or more apart and hardly couple, so they would be paramagnetic at all but the lowest temperatures.", "The band gap is indirect, from a point near k = (0, 0.34, 0) to the zone-boundary point k = (0.5, 0.5, 0). Both edges of the gap belong to the minority spin. The least direct gap within one spin lies at a point near k = (0, 0.34, 0). Here k is in the reciprocal axes of the conventional cell.", "Spin–orbit coupling changes the gap by at most a third, and on average narrows the direct gaps by under a third of the least one, so the bands are taken not to be inverted by it."]}, "run_times": {"relaxation_and_ground_state": ["The learned potential PET-MAD, first guess at the structure, which DFT may not use (20 atoms): 17 s on 4 vCPUs (Intel Xeon).", "Our DFT code, r²SCAN+rVV10 single point, 40 runs: from 8 s (20 atoms, 24 k-points, light settings) to 70 s (20 atoms, 96 k-points, spin-polarised) on 16 vCPUs, summing to 16 min.", "Our DFT code, r²SCAN+rVV10 relaxation, 17 runs (spin-polarised): from 23 s (20 atoms, 24 k-points, 7 steps) to 2.9 min (40 atoms, 40 k-points, 4 steps) on 16 vCPUs, summing to 24 min.", "Our DFT code, r²SCAN+rVV10 single point with band energies, 3 runs (20 atoms, spin-polarised): from 16 s (24 k-points, bands at 16 k-points) to 78 s (90 k-points, bands at 98 k-points) on 16 vCPUs (Intel Xeon), summing to 2.2 min.", "Our DFT code, r²SCAN+rVV10+SOC single point with band energies, 2 runs (20 atoms, 24 k-points): 54 s (with a search for the band edges over many further k-points) and 92 s (bands at 16 k-points) on 16 vCPUs (Intel Xeon).", "Together these used 12 vCPU-hours."]}}